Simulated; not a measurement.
{"material": "amorphous Si₂₁Ge₁₇Te₆₂", "family": "selector and phase-change alloys", "design": {"base": "Te", "second": "Ge", "second_percent": 17, "third": "Si", "third_percent": 21, "fourth": null, "fourth_percent": 0}, "nominal_atomic_percent": {"Ge": 17.0, "Si": 21.0, "Te": 62.0}, "method": "One cell of this glass, which learned potentials quenched from the melt and DFT then relaxed. One cell's values scatter about the glass's. The melts were cooled under a load, which was chosen to bring six trial glasses near their measured densities. So fast a quench leaves more disorder than a real glass has, and the composition may really crystallise or unmix. VASP then calculated the cells in r²SCAN+rVV10 at one k-point, without spin. A cell counts as relaxed if no force is over 0.15 eV/Å. A learned potential proposes how the ions follow a strain or a field, and directions in which it slides are pinned. That can leave one cell's modulus a fifth too high. The moduli are Voigt's averages, an upper bound. Neighbours are counted within 0.4 Å of the sum of their covalent radii but not across four-membered rings, and their means are over the atoms. The mean bond length averages each kind of bond's median. The formation energy is from the elements' crystals and molecules, whose runs had their own cutoff and k-meshes, with no correction. The electrons' responses are plain r²SCAN's. The spectrum is of independent electrons on a finer mesh, with the empty bands raised by HSE06's shift. Tauc's line is fitted where α is 100,000 to 400,000 per cm. The index is at 1550 nm, from that spectrum alone. The index leaves out the defects' absorption, below the Tauc gap or under 0.25 eV in r²SCAN. A nearly gapless cell's index can be a fifth from the others'.", "check_against_measurements": {"summary": "Against measurements on chalcogenide films and glasses, this method's mean error, and its root-mean-square error in a change, were: density 3% low and 4% (32 cases, and 1 with no value); Young's modulus 14% low and 20% (32 cases); index 7% high and 11% (18 cases); dielectric constant κ 4% high and 24% (8 cases, and 2 with no value); Tauc gap 22% low and 29% (27 cases). Over amorphous materials of all sorts, they were 1% high and 2% for 50 bond lengths, and 1% high and 13% for 53 coordination numbers. Between like materials the Tauc gap did no better than predicting no change. There were too few cases to judge dielectric constant κ. No formation energy or thermal conductivity was compared.", "properties": {"density": {"bar": "met", "least_change_taken_as_resolved": "10%"}, "Young's modulus": {"bar": "missed, with an error in a change of 20%, against a bar of 13% and 44% for predicting no change", "least_change_taken_as_resolved": "22%"}, "refractive index": {"bar": "missed, with an error in a change of 11%, against a bar of 3.5% and 22% for predicting no change", "least_change_taken_as_resolved": "13%"}, "mean bond length": {"bar": "missed, with an error in a change of 2.7% among films, against a bar of 2% and 22% for predicting no change", "least_change_taken_as_resolved": "4%"}, "mean coordination number": {"bar": "missed, with an error in a change of 13% (15% among films), against a bar of 10% and 69% for predicting no change", "least_change_taken_as_resolved": "17%"}}, "failed": {"Tauc gap, between like materials": "an error in a change of 29%, against a bar of 9% and 24% for predicting no change"}}, "atoms_in_the_cell": {"Ge": 17, "Si": 21, "Te": 62}, "density_g_per_cm3": 4.784, "youngs_modulus_gpa": 21.792, "mean_coordination": 2.76, "mean_bond_length_angstrom": 2.588, "formation_energy_ev_per_atom": 0.043, "bulk_modulus_gpa": 17.658, "shear_modulus_gpa": 8.418, "failures": [], "structure_from_the_learned_potential": {"cubic_cell_side_angstrom": 14.986, "positions_angstrom": {"Ge": [[14.601, 4.44, 8.407], [11.839, 2.618, 8.441], [9.938, 9.705, 2.868], [0.963, 8.472, 10.509], [12.505, 3.105, 12.802], [9.387, 8.641, 0.698], [5.888, 1.549, 9.857], [7.866, 4.278, 14.804], [7.682, 13.358, 8.811], [7.231, 9.486, 14.936], [14.521, 11.829, 6.304], [4.77, 8.716, 4.018], [5.723, 7.722, 0.544], [9.373, 6.23, 9.691], [4.083, 0.4, 6.278], [12.988, 8.236, 12.6], [3.166, 6.181, 13.841]], "Si": [[13.54, 5.365, 4.0], [6.614, 11.25, 1.427], [0.467, 10.775, 12.839], [11.886, 0.893, 0.465], [11.087, 12.099, 7.604], [4.57, 0.853, 3.074], [12.185, 1.811, 4.59], [11.519, 14.508, 11.011], [5.109, 7.417, 7.363], [13.861, 14.227, 13.197], [13.547, 9.3, 3.635], [3.786, 2.759, 0.503], [2.841, 7.017, 6.926], [4.967, 13.3, 11.381], [14.985, 5.315, 11.697], [7.046, 5.75, 9.222], [9.417, 8.566, 12.1], [6.491, 1.435, 1.765], [12.452, 8.538, 5.544], [1.762, 14.716, 6.698], [14.53, 1.798, 5.08]], "Te": [[9.666, 6.016, 12.311], [0.458, 3.716, 3.689], [1.633, 12.484, 7.801], [2.689, 7.166, 4.377], [4.029, 2.574, 4.853], [13.994, 6.624, 6.149], [2.408, 6.15, 11.295], [2.898, 14.723, 11.757], [10.523, 4.914, 7.795], [2.527, 10.625, 11.45], [6.449, 13.43, 0.231], [14.039, 14.383, 10.694], [4.251, 10.737, 2.373], [6.467, 0.659, 7.464], [10.736, 3.017, 0.041], [10.254, 1.598, 10.448], [0.667, 10.451, 4.367], [6.607, 5.447, 6.768], [7.084, 3.81, 2.496], [4.873, 13.734, 4.415], [13.676, 5.337, 13.854], [12.163, 14.922, 2.792], [14.973, 3.002, 10.806], [5.309, 11.981, 9.279], [9.774, 6.14, 0.975], [8.203, 11.587, 3.335], [2.326, 4.734, 7.777], [0.052, 8.772, 14.289], [13.528, 10.626, 11.255], [12.832, 10.04, 7.626], [13.701, 6.582, 9.943], [7.002, 14.823, 11.536], [11.338, 4.102, 3.962], [1.704, 8.97, 7.985], [5.846, 5.914, 13.65], [7.105, 3.694, 10.728], [11.303, 13.922, 13.619], [13.717, 7.186, 2.213], [10.093, 8.013, 4.916], [8.515, 0.152, 2.111], [6.75, 7.396, 2.955], [5.517, 7.673, 9.833], [10.557, 1.16, 6.434], [5.842, 1.933, 14.307], [0.454, 12.771, 14.431], [9.93, 8.803, 9.651], [3.191, 8.307, 0.43], [1.871, 4.016, 14.532], [4.423, 4.561, 2.171], [8.839, 11.719, 6.727], [10.927, 9.742, 13.825], [2.678, 0.703, 1.412], [4.541, 11.948, 13.495], [0.712, 14.624, 4.364], [14.201, 1.477, 14.4], [0.215, 1.588, 7.521], [7.236, 9.837, 12.402], [12.637, 13.717, 6.399], [5.685, 9.613, 6.251], [3.328, 1.935, 10.114], [10.431, 12.401, 10.093], [12.153, 11.034, 2.512]]}}, "structure_relaxed_by_dft": {"cubic_cell_side_angstrom": 15.006, "positions_angstrom": {"Ge": [[14.533, 4.398, 8.401], [11.893, 2.576, 8.473], [9.942, 9.738, 2.911], [0.973, 8.48, 10.577], [12.442, 3.298, 12.746], [9.419, 8.682, 0.712], [5.922, 1.528, 9.816], [7.988, 4.293, 14.897], [7.706, 13.432, 8.844], [7.251, 9.519, 14.961], [14.539, 11.888, 6.287], [4.782, 8.692, 4.048], [5.713, 7.76, 0.53], [9.376, 6.173, 9.742], [4.084, 0.443, 6.333], [13.018, 8.241, 12.578], [3.179, 6.197, 13.836]], "Si": [[13.55, 5.384, 4.027], [6.639, 11.274, 1.456], [0.511, 10.831, 12.776], [11.797, 0.94, 0.407], [11.075, 12.075, 7.624], [4.623, 0.82, 3.073], [12.219, 1.81, 4.526], [11.441, 14.541, 11.038], [5.075, 7.38, 7.394], [13.849, 14.261, 13.165], [13.578, 9.304, 3.679], [3.862, 2.746, 0.493], [2.813, 7.002, 6.967], [4.919, 13.358, 11.424], [14.988, 5.308, 11.662], [7.055, 5.716, 9.269], [9.437, 8.564, 12.148], [6.592, 1.372, 1.808], [12.433, 8.571, 5.568], [1.761, 14.725, 6.687], [14.556, 1.777, 5.022]], "Te": [[9.714, 5.994, 12.363], [0.448, 3.752, 3.687], [1.649, 12.503, 7.804], [2.714, 7.121, 4.409], [3.99, 2.568, 4.823], [13.922, 6.613, 6.2], [2.402, 6.147, 11.295], [2.882, 14.831, 11.777], [10.488, 4.83, 7.831], [2.623, 10.616, 11.44], [6.434, 13.438, 0.247], [13.96, 14.392, 10.662], [4.255, 10.697, 2.373], [6.537, 0.721, 7.404], [10.796, 3.18, 0.158], [10.217, 1.627, 10.477], [0.697, 10.428, 4.421], [6.573, 5.385, 6.83], [7.164, 3.742, 2.569], [4.878, 13.747, 4.482], [13.745, 5.417, 13.854], [12.316, 14.95, 2.674], [14.937, 2.977, 10.803], [5.335, 12.082, 9.304], [9.846, 6.2, 1.028], [8.225, 11.645, 3.377], [2.259, 4.7, 7.722], [0.075, 8.836, 14.263], [13.498, 10.718, 11.305], [12.887, 10.072, 7.65], [13.694, 6.573, 9.896], [7.016, 14.811, 11.542], [11.344, 4.11, 4.028], [1.666, 8.939, 8.012], [5.843, 5.967, 13.648], [6.997, 3.685, 10.826], [11.306, 13.886, 13.649], [13.778, 7.201, 2.244], [10.063, 8.05, 4.98], [8.725, 0.257, 2.183], [6.767, 7.4, 2.947], [5.531, 7.659, 9.851], [10.585, 1.145, 6.376], [5.947, 1.923, 14.354], [0.541, 12.895, 14.328], [9.96, 8.744, 9.68], [3.175, 8.385, 0.397], [1.943, 3.956, 14.494], [4.489, 4.519, 2.184], [8.81, 11.647, 6.805], [10.992, 9.75, 13.837], [2.73, 0.693, 1.395], [4.526, 11.999, 13.552], [0.71, 14.594, 4.349], [14.082, 1.529, 14.325], [0.163, 1.552, 7.482], [7.282, 9.884, 12.419], [12.579, 13.739, 6.408], [5.672, 9.584, 6.292], [3.32, 1.781, 9.858], [10.349, 12.422, 10.128], [12.17, 11.076, 2.623]]}}, "run_times": ["melt and quench on a learned NEP in LAMMPS, and an anneal on PET-MAD-S 1.6, 6 runs (100 atoms): 758 to 940 s each on 4 vCPUs (AMD EPYC, Intel Xeon).", "r²SCAN+rVV10 relaxation in VASP, 6 runs (100 atoms): 511 to 1,342 s each on 16 vCPUs (AMD EPYC).", "r²SCAN response to a field in VASP, 3 runs (100 atoms): 2,195 to 3,136 s each on 16 vCPUs (AMD EPYC, Intel Xeon).", "r²SCAN+rVV10 force constants in VASP, 3 runs (100 atoms): 512 to 874 s each on 16 vCPUs (AMD EPYC).", "r²SCAN+rVV10 elastic constants in VASP, 6 runs (100 atoms): 797 to 2,525 s each on 16 vCPUs (AMD EPYC, Intel Xeon).", "HSE06 levels in VASP, 4 runs (100 atoms): 249 to 290 s each on 16 vCPUs (AMD EPYC).", "r²SCAN optical spectrum in VASP, 4 runs (100 atoms): 658 to 926 s each on 16 vCPUs (AMD EPYC).", "r²SCAN response to a field in VASP, with no result: 88 s on 16 vCPUs (AMD EPYC)."]}